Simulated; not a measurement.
{"formula": "NaLi2VSe4", "space_group": "I-42m", "property": "Bader charges", "method": {"name": "r²SCAN+rVV10, with Bader's analysis of the density", "program": "our DFT code", "known_error": "In our tests on over 100 crystals, our DFT code's and VASP's mean charges of an element differed by 0.01 e in the median, and by about 0.3 e at most, in perchlorates, where our DFT code's match a calculation with all the electrons."}, "notes": ["A Bader charge is not an oxidation state: in a salt it's usually smaller, and in an alloy it also counts how the atoms share the space.", "Our own script averages the atoms' charges, and gives any maximum of the density on a bond between two like atoms of a non-metal or metalloid to those atoms.", "The remaining notes are on the crystal's structure and ground state.", "The gap in r²SCAN+rVV10 is typically 20 to 30% too narrow, by our tests."], "structure": {"cell": {"a": 6.39, "c": 9.657}, "sites": [["Na", "2a", 0, 0, 0], ["Li", "4d", 0, 0.5, 0.25], ["V", "2b", 0, 0, 0.5], ["Se", "8i", 0.2075, 0.2075, 0.3666]], "relaxed_in": "r²SCAN+rVV10", "starting_structure": "a calculated one from the Alexandria database"}, "values": {"mean_charges_e": {"Na": 0.87, "Li": 0.89, "V": 1.49, "Se": -1.03}, "mean_basin_volumes_Å3": {"Na": 11.0, "Li": 3.9, "V": 10.8, "Se": 41.9}}, "ground_state": {"method": "r²SCAN+rVV10", "program": "our DFT code", "energy_above_hull_meV_per_atom": 62, "magnetic_order": "none"}, "run_times": {"this_property": ["Our DFT code, r²SCAN+rVV10 single point with Bader charges (8 atoms, 200 k-points): 30 s on 4 vCPUs (Intel Xeon)."]}}